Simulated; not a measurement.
{"formula": "RaIr2As2", "space_group": "I4/mmm", "property": "relaxed structure and formation energy", "method": {"name": "r²SCAN", "program": "our DFT code", "known_error": "On compounds other than oxides and halides in our tests, it missed measured formation enthalpies by 0.06 eV per atom and volumes by 1.6% on average."}, "notes": ["A learned potential took the relaxation's first steps, and DFT finished it. No distortion of lower symmetry was looked for, except any that an order of spins or orbitals brings, so the crystal may be unstable against one.", "The values with spin–orbit coupling rest on a further run, with no atom moved. All the others leave it out. In our tests on six compounds, our DFT code and VASP differed by 0.01 eV per atom on average in the coupling's effect on the formation energy.", "The hull is built from a list of measured and predicted phases of these elements, in the same method. Most of those were relaxed by a learned potential and then loosely by DFT, which in a few left the potential's cell as it was.", "In our tests the cohesive energies of 22 transition metals missed by 0.4 eV per atom on average, and a compound carries its elements' errors in proportion.", "The states at the Fermi level are averaged over about 0.1 eV.", "The formation energy is relative to bcc Ra, fcc Ir and black As (not its usual form).", "Our list of phases has no other structure of this formula, so none was compared.", "Nearly all the compounds of Ra from which the hull is built are copies of like elements' compounds, so a missing competing phase is likelier than usual.", "Radium has no stable isotope, so this crystal is radioactive."], "structure": {"cell": {"a": 4.081, "c": 13.379}, "sites": [["Ra", "2a", 0, 0, 0], ["Ir", "4d", 0, 0.5, 0.25], ["As", "4e", 0, 0, 0.3528]], "relaxed_in": "r²SCAN", "before_relaxation": {"source": "a guess, made by putting other elements into another crystal's structure, with its cell estimated from like compounds, by learned potentials and a fit to DFT's volumes", "space_group": "I4/mmm", "cell": {"a": 4.107, "c": 13.442}, "sites": [["Ra", "2a", 0, 0, 0], ["Ir", "4d", 0, 0.5, 0.25], ["As", "4e", 0, 0, 0.3509]]}}, "values": {"formation_energy_eV_per_atom": -0.69, "energy_above_hull_meV_per_atom": 0, "cohesive_energy_eV_per_atom": 4.98, "band_gap_eV": 0.0, "states_at_fermi_level_per_eV_per_atom": 0.53, "unenhanced_sommerfeld_coefficient_mJ_per_K2_per_mol_of_atoms": 1.24, "density_g_per_cm3": 11.33, "volume_Å3_per_atom": 22.28, "magnetic_order": "none", "formation_energy_with_spin_orbit_eV_per_atom": -0.671, "band_gap_with_spin_orbit_eV": 0.0, "states_at_fermi_level_with_spin_orbit_per_eV_per_atom": 0.54, "dimensions_of_bonding": 3, "is_polar": false, "nearest_neighbours_Å": {"Ir–As": 2.46, "Ra–As": 3.49}, "neighbours": {"Ra": "8 As at 3.49 Å [RaAs₈ cube]", "Ir": "4 As at 2.46 Å and 4 Ir at 2.89 Å [IrAs₄ tetrahedron]", "As": "4 Ir at 2.46 Å and 4 Ra at 3.49 Å"}, "shortest_distances_of_other_pairs_Å": {"Ra–Ir": 3.92}, "lowest_mixture_of_other_formulas": [{"formula": "RaIrAs", "space_group": "P2_13", "share_of_atoms": 0.6, "formation_energy_eV_per_atom": -0.806, "structure_is_by_analogy": true}, {"formula": "IrAs2", "space_group": "P2_1/c", "share_of_atoms": 0.3, "formation_energy_eV_per_atom": -0.555, "structure_is_from": "the Materials Project"}, {"formula": "Ir", "share_of_atoms": 0.1}], "energy_above_that_mixture_meV_per_atom": -40}, "notes_on_the_results": {"notes": ["Through its 8 As, Ra shares faces with 4 Ra, edges with 4 Ra and 8 Ir, and corners with 16 Ir. Through its 4 As, Ir shares edges with 4 Ra and 4 Ir, and corners with 8 Ra and 4 Ir (Ir–As–Ir 112°).", "The relaxed crystal is itself among the listed phases, one built by analogy with a form of BaRh₂As₂.", "No lower state came from starting with parallel or opposed spins."]}, "run_times": {"relaxation_and_ground_state": ["The learned potential PET-MAD, first guess at the structure, which DFT may not use (5 atoms): 23 s on 4 vCPUs (AMD EPYC).", "Our DFT code, r²SCAN single point, 10 runs: from 4 s (5 atoms, 288 k-points, light settings) to 68 s (10 atoms, 144 k-points, spin-polarised, light settings) on 4 vCPUs (AMD EPYC), summing to 3.2 min.", "Our DFT code, r²SCAN single point (10 atoms, 144 k-points, spin-polarised, light settings): 12 s on 16 vCPUs (Intel Xeon).", "Our DFT code, r²SCAN relaxation (5 atoms, 400 k-points, 5 steps): 24 s on 4 vCPUs (AMD EPYC).", "Our DFT code, r²SCAN single point with band energies (5 atoms, 400 k-points, bands at 184 k-points): 11 s on 4 vCPUs (AMD EPYC).", "Our DFT code, r²SCAN single point with density of states (5 atoms, 147 k-points, 1,176-point k-mesh for the density of states): 6 s on 4 vCPUs (AMD EPYC).", "Our DFT code, r²SCAN+SOC single point with density of states (5 atoms, 147 k-points, 1,176-point k-mesh for the density of states): 26 s on 16 vCPUs (Intel Xeon).", "Together these used 27 vCPU-minutes."]}}